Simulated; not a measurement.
{"material": "amorphous SiO₂/largely crystalline HfO₂ with an oxide layer of 75% Ge and 25% B", "family": "dipole layers between amorphous silica and largely crystalline hafnia", "design": {"dopant": "Ge", "codopant": "B", "share": 25}, "added_cations_1e14_per_cm2": {"B": 1.81, "Ge": 5.44}, "method": "Learned potentials made this structure. NEP89 quenched the two films, and PET-MAD relaxed them, and then, with every mass set to 25 u, melted the middle of the stack at 5000 K, held it at 3200 K for 4.5 ps, cooled it to 1400 K in 9 ps and then to 100 K, and relaxed it. r²SCAN at 500 eV (PAW, Γ point, dipole correction) then relaxed it for up to 12 steps, towards 0.12 eV/Å. Atoms tagged 0 stayed where the potentials put them, and those tagged 2 moved as one body. The undoped stacks' and crystalline oxides' values were calculated beforehand in the DFT code, with the same PAW files. A threshold shift is the vacuum step of a blank, which is the same stack with a layer of HfO₂, less this stack's.", "check_against_measurements": "This method missed its check: for six elements, differences between mean shifts were 0.32 V off, where 0.25 was allowed and predicting no change gives 0.44. That supports a large change's direction, and not its size. The other quantities are unchecked. No measured shift was compared for B. No measured shift was compared for Ge.", "limits": "There is no silicon channel, gate metal or fixed charge, and the layer was put at the interface by hand. The potentials have no explicit long-range electrostatics. PET-MAD's energies favour large dipoles more than r²SCAN's do, so it probably exaggerates differences between layers. The slab's free faces can set its gap. The melt's height is fixed by an assumed volume for each oxide, which the added thickness mostly repeats.", "note": "This is one small glass. Its step scatters from glass to glass by 0.6 to 1.2 V, depending on the layer, so only the mean of many is a prediction. A state's shares are as the DFT code divides it among the atoms, and another division would give other shares.", "zero_of_the_shifts": "The blank only adds HfO₂ to HfO₂, which should shift nothing, yet its vacuum step lies 0.26 ± 0.05 V from that of the stack with no layer, for an unknown cause. So the zero of these shifts is unsure by about that much, and those from the blank were mostly more negative than the measured ones. This layer's mean shift is negative from the blank and positive from the stack with no layer, so the calculation doesn't show which way it moves a threshold.", "threshold_shift_of_all_cells_V": {"mean": -0.161, "standard_error": 0.087, "cells": 124, "mean_from_the_stack_with_no_layer": 0.099}, "r2SCAN": {"vacuum_step_hafnia_less_silica_eV": -0.603, "slab_gap_eV": 3.854, "highest_filled_state_shares": {"Si": 0.0, "O": 0.95, "Hf": 0.05, "Ge": 0.0, "B": 0.0}, "lowest_empty_state_shares": {"Si": 0.01, "O": 0.56, "Hf": 0.09, "Ge": 0.33, "B": 0.0}, "threshold_shift_V": -1.014, "largest_force_left_eV_per_angstrom": 0.111, "dopants": {"B": {"effective_coordination_number": 3.0, "oxygen_bond_angstrom": 1.366, "share_of_its_oxygens_on_Si": 0.2, "share_of_its_oxygens_on_Hf": 0.4}, "Ge": {"effective_coordination_number": 4.1, "oxygen_bond_angstrom": 1.768, "share_of_its_oxygens_on_Si": 0.23, "share_of_its_oxygens_on_Hf": 0.68}}, "Si_O_Si_bridges": 45, "oxygens_on_one_Si": 6, "O_O_bonds": 0}, "structure_from_the_learned_potentials": {"cell_angstrom": [10.5, 10.5, 29.0], "elements": "Si O Si O O O O O O Si O O O O Si Si O Si O Si O O O O Si O Si Si O O Si O O Si Si Si O O O Si O Si O O O Si Si Si Si O O O O O O O O O O O Si Si O O Si O O Si O O O O Hf O O O O O O O O O O O Hf Hf Hf O Hf O O O O O Hf Hf O O Hf O Hf O O O Hf O O O O Hf Hf O O Hf O O O O Hf Hf O O Hf Hf O O Hf O O Hf O O O Hf Hf O O O Hf O Hf O Hf O Ge O O B O O O O O O Ge O B Ge O O O Ge O O Ge Ge O", "tags": "11101010110010101110000110000110000010011010110111100110111000100001110011112122211211121222111221212222121122212221211121121112211112211221222211111111111111111111111", "positions_angstrom": [[5.372, 9.351, 11.574], [10.229, 0.783, 10.156], [2.571, 8.857, 11.485], [9.895, 1.526, 6.194], [6.087, 2.636, 12.247], [2.95, 8.216, 5.472], [6.028, 0.722, 15.23], [3.954, 6.67, 8.897], [8.501, 1.67, 11.911], [2.001, 1.377, 12.094], [7.539, 0.433, 5.426], [5.524, 9.154, 5.397], [1.557, 7.589, 11.705], [8.316, 4.594, 7.838], [8.992, 0.345, 11.096], [4.426, 3.384, 8.72], [3.486, 1.907, 12.494], [7.249, 4.365, 8.996], [1.696, 2.167, 10.685], [0.412, 2.685, 6.737], [1.203, 8.597, 7.384], [1.874, 0.763, 8.362], [1.94, 2.366, 6.321], [7.523, 5.624, 9.968], [8.389, 5.769, 11.317], [10.326, 4.081, 6.172], [7.068, 9.426, 5.868], [8.041, 10.284, 8.467], [0.317, 2.795, 8.366], [5.478, 8.544, 10.135], [0.886, 1.173, 14.862], [9.375, 7.399, 7.418], [2.1, 6.208, 6.967], [9.219, 7.242, 5.8], [4.06, 9.236, 6.127], [2.875, 1.327, 7.172], [0.474, 5.122, 16.463], [3.12, 4.274, 8.392], [8.546, 5.795, 5.475], [7.53, 2.906, 11.58], [6.593, 9.288, 12.642], [1.636, 7.568, 6.194], [7.793, 7.076, 11.957], [5.764, 4.244, 8.367], [7.519, 3.09, 9.979], [4.787, 1.945, 11.542], [8.265, 1.59, 6.303], [4.213, 8.254, 9.141], [0.641, 6.854, 10.57], [4.514, 2.887, 10.252], [7.826, 10.299, 10.061], [0.289, 7.352, 5.267], [3.415, 0.221, 6.128], [9.997, 5.868, 11.184], [2.906, 8.86, 9.89], [9.588, 9.929, 8.131], [7.987, 4.385, 12.251], [5.143, 0.416, 11.156], [9.29, 9.646, 12.138], [7.849, 1.303, 7.882], [10.303, 8.498, 8.181], [2.657, 5.803, 8.441], [1.506, 5.948, 9.562], [7.112, 9.356, 7.5], [8.732, 4.411, 6.294], [4.313, 8.902, 7.678], [8.168, 8.371, 5.266], [0.887, 1.623, 9.378], [6.398, 1.726, 17.648], [10.422, 8.036, 9.72], [4.19, 2.051, 7.818], [7.878, 3.098, 5.801], [5.886, 7.081, 15.965], [7.603, 5.906, 16.247], [0.786, 6.176, 20.094], [6.416, 8.915, 15.71], [0.753, 4.424, 23.733], [4.159, 6.249, 20.037], [4.255, 4.424, 23.733], [0.754, 9.673, 23.734], [9.506, 2.015, 21.724], [4.314, 0.994, 20.132], [7.72, 1.0, 20.146], [7.755, 9.672, 23.733], [9.825, 6.901, 15.844], [7.286, 4.748, 14.467], [5.797, 7.889, 19.746], [4.256, 9.673, 23.733], [2.373, 7.799, 19.738], [6.006, 9.99, 21.914], [6.003, 2.017, 21.724], [9.506, 9.99, 21.913], [5.909, 4.333, 17.717], [1.241, 7.448, 15.443], [4.225, 5.1, 18.342], [2.504, 8.522, 23.304], [4.252, 7.233, 23.671], [2.252, 6.726, 18.042], [9.506, 3.273, 23.306], [7.617, 3.494, 19.615], [4.255, 5.858, 22.203], [7.757, 4.424, 23.734], [7.757, 7.231, 23.674], [4.256, 1.983, 23.68], [0.705, 4.91, 18.487], [2.505, 4.742, 21.915], [4.05, 8.796, 19.538], [1.617, 9.533, 17.697], [9.506, 4.737, 21.911], [6.005, 3.273, 23.307], [9.506, 8.522, 23.305], [9.712, 0.814, 18.21], [0.755, 7.231, 23.678], [4.256, 0.611, 22.208], [2.499, 7.268, 21.72], [5.941, 6.827, 18.089], [0.756, 1.982, 23.679], [4.427, 3.481, 19.661], [7.637, 5.089, 18.284], [9.18, 7.614, 19.672], [2.507, 2.02, 21.725], [5.817, 3.541, 15.088], [9.256, 2.294, 19.554], [2.505, 3.275, 23.308], [3.07, 1.28, 17.813], [4.008, 6.235, 16.274], [2.715, 2.283, 19.522], [6.006, 4.74, 21.915], [6.006, 7.266, 21.722], [5.996, 2.079, 19.568], [7.746, 6.122, 20.063], [9.453, 6.456, 18.05], [7.599, 8.729, 19.551], [7.756, 0.608, 22.206], [0.755, 5.86, 22.204], [3.67, 8.876, 16.394], [8.169, 3.005, 15.572], [7.755, 1.981, 23.676], [0.757, 0.61, 22.207], [2.511, 4.048, 18.204], [7.757, 5.857, 22.204], [9.508, 7.266, 21.722], [6.005, 8.523, 23.303], [2.506, 9.994, 21.916], [2.843, 10.432, 16.758], [0.46, 2.472, 15.721], [4.001, 8.758, 12.268], [6.862, 10.173, 15.528], [6.083, 6.256, 14.198], [0.614, 3.252, 19.665], [1.137, 0.771, 20.055], [9.358, 5.007, 14.665], [9.348, 3.802, 17.82], [8.886, 7.843, 14.286], [8.164, 8.5, 12.876], [0.953, 1.646, 13.294], [9.375, 9.847, 15.863], [0.462, 10.287, 18.773], [8.191, 10.49, 15.588], [1.914, 10.274, 11.855], [10.458, 10.403, 15.207], [9.831, 3.776, 15.944], [2.392, 0.654, 15.238], [9.498, 8.766, 16.684], [6.54, 2.236, 15.996], [2.657, 7.379, 16.397], [0.412, 8.748, 19.695]]}, "structure_after_r2SCAN": {"cell_angstrom": [10.5, 10.5, 29.0], "elements": "Si O Si O O O O O O Si O O O O Si Si O Si O Si O O O O Si O Si Si O O Si O O Si Si Si O O O Si O Si O O O Si Si Si Si O O O O O O O O O O O Si Si O O Si O O Si O O O O Hf O O O O O O O O O O O Hf Hf Hf O Hf O O O O O Hf Hf O O Hf O Hf O O O Hf O O O O Hf Hf O O Hf O O O O Hf Hf O O Hf Hf O O Hf O O Hf O O O Hf Hf O O O Hf O Hf O Hf O Ge O O B O O O O O O Ge O B Ge O O O Ge O O Ge Ge O", "tags": "11101010110010101110000110000110000010011010110111100110111000100001110011112122211211121222111221212222121122212221211121121112211112211221222211111111111111111111111", "positions_angstrom": [[5.31, 9.422, 11.503], [10.23, 0.817, 10.138], [2.519, 8.951, 11.486], [9.895, 1.526, 6.194], [6.078, 2.638, 12.248], [2.95, 8.216, 5.472], [5.984, 1.478, 15.222], [3.954, 6.67, 8.897], [8.493, 1.678, 11.909], [1.979, 1.485, 12.085], [7.539, 0.433, 5.426], [5.524, 9.154, 5.397], [1.53, 7.665, 11.719], [8.316, 4.594, 7.838], [8.987, 0.379, 11.061], [4.426, 3.384, 8.72], [3.482, 1.947, 12.495], [7.249, 4.414, 9.018], [1.726, 2.212, 10.637], [0.412, 2.685, 6.737], [1.203, 8.597, 7.384], [1.874, 0.763, 8.362], [1.94, 2.366, 6.321], [7.536, 5.69, 10.006], [8.424, 5.76, 11.36], [10.326, 4.081, 6.172], [7.068, 9.426, 5.868], [8.041, 10.284, 8.467], [0.317, 2.795, 8.366], [5.443, 8.554, 10.112], [0.804, 1.863, 14.814], [9.375, 7.399, 7.418], [2.1, 6.208, 6.967], [9.219, 7.242, 5.8], [4.06, 9.236, 6.127], [2.875, 1.327, 7.172], [0.417, 5.911, 16.422], [3.12, 4.274, 8.392], [8.546, 5.795, 5.475], [7.53, 2.935, 11.622], [6.573, 9.367, 12.493], [1.636, 7.568, 6.194], [7.903, 6.947, 12.296], [5.764, 4.244, 8.367], [7.521, 3.152, 10.014], [4.772, 1.988, 11.531], [8.265, 1.59, 6.303], [4.172, 8.259, 9.137], [0.656, 6.893, 10.577], [4.5, 2.946, 10.26], [7.803, 10.336, 10.048], [0.289, 7.352, 5.267], [3.415, 0.221, 6.128], [10.016, 5.897, 11.17], [2.872, 8.893, 9.889], [9.588, 9.929, 8.131], [8.016, 4.402, 12.268], [5.084, 0.472, 11.059], [9.296, 9.619, 12.018], [7.849, 1.303, 7.882], [10.303, 8.498, 8.181], [2.657, 5.803, 8.441], [1.527, 5.985, 9.576], [7.112, 9.356, 7.5], [8.732, 4.411, 6.294], [4.313, 8.902, 7.678], [8.168, 8.371, 5.266], [0.898, 1.638, 9.369], [6.425, 2.601, 17.628], [10.419, 8.052, 9.718], [4.19, 2.051, 7.818], [7.878, 3.098, 5.801], [5.814, 7.84, 15.867], [7.437, 6.58, 16.214], [0.68, 7.266, 19.993], [6.344, 9.664, 15.608], [0.634, 5.59, 23.644], [4.031, 7.352, 19.964], [4.136, 5.591, 23.644], [0.635, 10.84, 23.644], [9.387, 3.181, 21.635], [4.227, 2.121, 20.031], [7.59, 2.092, 20.056], [7.636, 10.839, 23.644], [9.821, 7.652, 15.865], [7.239, 5.497, 14.395], [5.775, 8.888, 19.609], [4.137, 10.839, 23.644], [2.334, 8.89, 19.615], [5.886, 11.157, 21.824], [5.884, 3.184, 21.635], [9.387, 11.156, 21.824], [5.79, 5.082, 17.956], [1.178, 8.299, 15.385], [4.12, 6.085, 18.374], [2.385, 9.689, 23.215], [4.132, 8.399, 23.582], [2.182, 7.707, 17.974], [9.387, 4.44, 23.217], [7.632, 4.576, 19.662], [4.136, 7.024, 22.114], [7.638, 5.59, 23.645], [7.638, 8.398, 23.585], [4.137, 3.15, 23.591], [0.614, 5.892, 18.467], [2.386, 5.908, 21.826], [4.048, 9.835, 19.378], [1.663, 10.483, 17.825], [9.387, 5.904, 21.822], [5.886, 4.439, 23.218], [9.387, 9.688, 23.216], [9.649, 1.751, 18.082], [0.636, 8.398, 23.588], [4.137, 1.777, 22.119], [2.38, 8.435, 21.631], [5.85, 7.649, 18.012], [0.637, 3.149, 23.59], [4.219, 4.601, 19.781], [7.529, 6.039, 18.275], [9.12, 8.641, 19.521], [2.388, 3.187, 21.636], [5.781, 4.301, 15.056], [9.165, 3.255, 19.454], [2.386, 4.441, 23.219], [3.003, 2.292, 17.73], [3.918, 7.104, 16.2], [2.615, 3.322, 19.465], [5.887, 5.907, 21.826], [5.887, 8.432, 21.632], [5.893, 3.297, 19.452], [7.608, 7.242, 19.974], [9.367, 7.272, 18.005], [7.537, 9.757, 19.34], [7.637, 1.774, 22.117], [0.636, 7.026, 22.115], [3.602, 9.78, 16.351], [8.142, 3.712, 15.426], [7.636, 3.148, 23.586], [0.638, 1.776, 22.118], [2.42, 5.034, 18.158], [7.638, 7.023, 22.115], [9.389, 8.432, 21.633], [5.886, 9.689, 23.214], [2.387, 11.16, 21.827], [2.841, 11.356, 16.786], [0.4, 3.294, 15.438], [3.959, 8.861, 12.249], [6.806, 10.925, 15.544], [5.987, 6.983, 14.135], [0.473, 4.319, 19.635], [0.98, 1.887, 19.971], [9.293, 5.788, 14.647], [9.202, 4.629, 17.696], [8.702, 8.486, 14.424], [8.104, 8.624, 12.845], [0.887, 1.942, 13.179], [9.306, 10.618, 16.0], [0.393, 11.288, 18.742], [8.116, 11.243, 15.753], [1.859, 10.368, 11.878], [10.382, 11.153, 15.329], [9.758, 4.535, 15.892], [2.315, 1.448, 15.242], [9.465, 9.515, 16.801], [6.54, 2.995, 15.95], [2.609, 8.285, 16.324], [0.306, 9.803, 19.707]]}, "run_times": ["melt and quench of 2 cells with the learned potential PET-MAD, 64 runs (167 atoms): 2,628 to 5,734 s each on 4 vCPUs (AMD EPYC, Intel Xeon).", "r²SCAN relaxation, 127 runs (167 atoms): 89 to 947 s each on 16 vCPUs (AMD EPYC, Intel Xeon).", "HSE06 single point, 4 runs (167 atoms): 550 to 1,149 s each on 16 vCPUs (AMD EPYC, Intel Xeon)."]}